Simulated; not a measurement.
{"subject": "a clean grain boundary", "material": "Rh (fcc)", "boundary": "Σ57 (871)[-111] symmetric tilt boundary", "method": "Plane-wave PAW DFT in our DFT code, at 0 K, without vibrations or spin–orbit coupling. The cell is a periodic bicrystal of 132 atoms, with two equivalent boundaries about 12 Å apart. r²SCAN relaxed its atoms (to 0.01 eV/Å, from a shaken start in place of the program's test for saddles) and its third vector, with the other two held at r²SCAN's bulk lattice. The boundary's energy is the bicrystal's excess over the perfect crystal, on the same k-points in the plane. The work of separation is the energy to part one boundary into two faces in the same repeat, so it has no plastic work and no larger reconstruction. The faces are as the cut leaves them, and may keep part of the boundary. r²SCAN relaxed the faces on a coarser mesh, and their energy is on the bicrystal's. The values in PBEsol and RPBE are single points on r²SCAN's structures, scaled evenly to each method's own bulk volume. The bicrystal's mesh has 48 k-points, a Gaussian smearing of 0.15 eV is extrapolated to none, and the smooth cutoff's middle is 450 eV in r²SCAN, 450 eV in PBEsol and 450 eV in RPBE. The search for lower electronic states was on for these energies.", "search": "Potentials only proposed the structures. 8,652 trials, many with annealing, varied the grains' slide and the boundary's number of atoms, in one coincidence cell alone. Most ran on the learned potential NEP89, and the learned potential PET-MAD ranked the best. The first two searches, which were independent, ended on the same energy. r²SCAN relaxed 4 candidates, and this is the lowest that ended soundly, or the simplest within 0.003 J/m² plus 0.7% of it. The cut is the weakest that the potential found among 119 flat and wavy ones, with the two weakest compared in r²SCAN.", "lab_check": "This sort missed its lab check, of clean boundaries in metals. The median of three of our higher-energy boundaries stood for a polycrystal. The energies were measured hot, and ours are at 0 K. Works of separation are unchecked.", "our_tests": "These are of samples from all our crystals. Of 62 boundaries searched again, about three times as long and from other seeds, 4 fell by 3 to 5% in energy and no other by over 1%. In 30, grains 1.7 times as thick changed the energy by 1.3% on average (at most 6.5%), and the excess volume by 0.03 Å (10% of its mean). Relaxing 13 again, with no symmetry and the program's own tolerances and test for saddles, left 12 within 0.5%, while one grain of the other transformed. On six, VASP's r²SCAN was within 3% of our DFT code's in the work of separation, and in the energy within 4%, or 0.003 J/m² for a twin of 0.02.", "doubts": ["Some of these results are doubtful; see the notes after them."], "geometry": {"relation": "The upper grain is the lower one turned by 180° about the boundary's normal.", "disorientation_deg": 13.2, "lower_grain's_directions": {"x": "[-111]", "y": "[2-35]"}, "r²SCAN_lattice_constants_A": [3.801, 3.801, 3.801], "in_series": ["symmetric tilt about [-111], at 13.2° (the tilt angle, which is 0° on (110))"]}, "boundary_energy_J_m2": {"r²SCAN": 1.286, "PBEsol": 1.414, "RPBE": 1.156}, "work_of_separation_J_m2": {"r²SCAN": 4.11, "PBEsol": 4.49, "RPBE": 3.26}, "agreement": "The methods agree on the sign of the boundary's energy, and span 20% of r²SCAN's value. The methods agree on the sign of the work of separation, and span 30% of r²SCAN's value.", "r²SCAN_plain_faces": {"about": "r²SCAN relaxed the perfect crystal's slab, 14 Å thick or more and in its smallest repeat, at the flat cut on this plane that the potential found weakest. Where the grains' planes differ, it's the mean of their two slabs. The work to those faces is the work of that cleaving less the boundary's energy.", "work_of_cleaving_the_perfect_crystal_J_m2": 5.34, "work_of_separation_to_those_faces_J_m2": 4.05}, "r²SCAN_form": {"about": "A bond joins atoms within 3.24 Å. An atom is disturbed if its nearest shells, of twelve or more atoms, lie, as a root mean square, over a tenth of the shortest bond from their places in either grain. A hole's radius is the distance from its middle to the nearest nucleus. Counts are for one boundary.", "excess_volume_A3_per_A2": 0.25, "repeat_in_coincidence_cells": 1, "repeat's_area_A2": 77.1, "the_boundary's_plane_is": "a mirror", "disturbed_atoms_per_nm2": 24.6, "net_bonds_missing_per_nm2": 11.7, "bonds_cut_in_separation_per_nm2": 54.5, "shortest_distances_A": {"bicrystal": {"Rh–Rh": 2.45}, "bulk": {"Rh–Rh": 2.69}}, "roomiest_hole's_radius_A": {"bicrystal": 2.1, "bulk": 1.9}}, "r²SCAN_sites": {"about": "The 12 most disturbed of the boundary's unlike sites, and then the bulk's.", "columns": ["element", "height_over_the_boundary_A", "in_each_repeat", "bonds", "shortest_bond_A", "mean_bond_A", "voronoi_volume_A3", "bader_charge_e"], "rows": [["Rh", 0.0, 1, 10, 2.64, 2.78, 16.6, 0.02], ["Rh", 0.0, 1, 9, 2.45, 2.62, 14.5, -0.02], ["Rh", 0.0, 1, 11, 2.55, 2.63, 13.3, -0.02], ["Rh", 1.23, 2, 11, 2.46, 2.64, 13.6, -0.02], ["Rh", 0.0, 1, 11, 2.48, 2.82, 16.1, 0.01], ["Rh", 2.44, 2, 10, 2.45, 2.62, 14.0, -0.01], ["Rh", 1.86, 2, 11, 2.57, 2.74, 15.1, -0.01], ["Rh", 0.0, 1, 13, 2.62, 2.82, 15.2, 0.0], ["Rh", 2.54, 2, 11, 2.55, 2.66, 13.9, 0.01], ["Rh", 1.57, 2, 12, 2.67, 2.77, 14.9, -0.01], ["Rh", 3.39, 2, 11, 2.61, 2.71, 14.8, 0.01], ["Rh", 0.0, 1, 12, 2.7, 2.73, 14.4, 0.0], ["Rh", "bulk", null, 12, 2.69, 2.69, 13.7, 0.0]]}, "r²SCAN_other_forms": [{"repeat_in_coincidence_cells": 1, "boundary_energy_J_m2": 1.35, "excess_volume_A3_per_A2": 0.24}, {"repeat_in_coincidence_cells": 1, "boundary_energy_J_m2": 1.382, "excess_volume_A3_per_A2": 0.29}], "r²SCAN_structure": {"about": "The relaxed bicrystal, in Cartesian Å. One boundary lies at z = 11.99, and the other at about 0.", "cell": [[6.583, 0.0, 0.0], [0.0, 11.714, 0.0], [0.0, 0.0, 23.985]], "atoms": ["Rh 4.17 7.96 0.00", "Rh 2.17 9.54 0.00", "Rh 6.57 11.11 0.00", "Rh 4.38 0.96 0.00", "Rh 2.19 2.55 0.00", "Rh 0.02 4.16 0.00", "Rh 4.34 5.49 0.00", "Rh 1.72 6.92 0.00", "Rh 6.57 8.72 1.23", "Rh 4.38 10.28 1.30", "Rh 2.19 0.13 1.32", "Rh 0.00 1.70 1.35", "Rh 4.40 3.25 1.41", "Rh 2.20 4.79 1.57", "Rh 6.55 6.24 1.86", "Rh 4.43 7.84 2.44", "Rh 2.20 9.37 2.54", "Rh 6.58 10.94 2.63", "Rh 4.39 0.80 2.68", "Rh 2.21 2.34 2.74", "Rh 0.00 3.85 2.90", "Rh 4.37 5.36 3.10", "Rh 2.18 6.90 3.39", "Rh 0.02 8.45 3.77", "Rh 4.39 10.01 3.91", "Rh 2.20 11.58 3.98", "Rh 0.00 1.41 4.06", "Rh 4.39 2.94 4.19", "Rh 2.19 4.47 4.34", "Rh 6.57 5.98 4.63", "Rh 4.38 7.54 4.98", "Rh 2.19 9.07 5.14", "Rh 0.01 10.63 5.27", "Rh 4.39 0.47 5.35", "Rh 2.20 2.01 5.44", "Rh 6.58 3.56 5.60", "Rh 4.39 5.09 5.86", "Rh 2.19 6.62 6.13", "Rh 0.00 8.15 6.39", "Rh 4.39 9.70 6.55", "Rh 2.19 11.24 6.64", "Rh 6.57 1.08 6.72", "Rh 4.39 2.65 6.86", "Rh 2.20 4.18 7.01", "Rh 0.01 5.73 7.36", "Rh 4.39 7.25 7.65", "Rh 2.19 8.77 7.81", "Rh 6.58 10.31 7.94", "Rh 4.38 0.14 8.02", "Rh 2.20 1.71 8.08", "Rh 6.57 3.26 8.22", "Rh 4.40 4.81 8.60", "Rh 2.21 6.35 8.89", "Rh 6.58 7.87 9.09", "Rh 4.38 9.37 9.25", "Rh 2.19 10.91 9.31", "Rh 0.00 0.77 9.36", "Rh 4.39 2.34 9.45", "Rh 2.16 3.87 9.56", "Rh 0.03 5.48 10.13", "Rh 4.38 6.92 10.42", "Rh 2.18 8.46 10.58", "Rh 6.58 10.01 10.64", "Rh 4.39 11.59 10.67", "Rh 2.20 1.44 10.69", "Rh 0.01 2.99 10.76", "Rh 2.42 3.76 11.99", "Rh 4.41 2.18 11.99", "Rh 0.01 0.60 11.99", "Rh 2.21 10.75 11.99", "Rh 4.39 9.17 11.99", "Rh 6.56 7.55 11.99", "Rh 2.24 6.23 11.99", "Rh 4.86 4.80 11.99", "Rh 0.01 2.99 13.22", "Rh 2.20 1.44 13.29", "Rh 4.39 11.59 13.31", "Rh 6.58 10.01 13.34", "Rh 2.18 8.46 13.41", "Rh 4.38 6.92 13.56", "Rh 0.03 5.48 13.85", "Rh 2.16 3.87 14.43", "Rh 4.39 2.34 14.54", "Rh 0.00 0.77 14.62", "Rh 2.19 10.91 14.67", "Rh 4.38 9.37 14.74", "Rh 6.58 7.87 14.89", "Rh 2.21 6.35 15.09", "Rh 4.40 4.81 15.38", "Rh 6.57 3.26 15.76", "Rh 2.20 1.71 15.90", "Rh 4.38 0.14 15.97", "Rh 6.58 10.31 16.05", "Rh 2.19 8.77 16.18", "Rh 4.39 7.25 16.34", "Rh 0.01 5.73 16.62", "Rh 2.20 4.18 16.97", "Rh 4.39 2.65 17.13", "Rh 6.57 1.08 17.26", "Rh 2.19 11.24 17.35", "Rh 4.39 9.70 17.44", "Rh 0.00 8.15 17.59", "Rh 2.19 6.62 17.86", "Rh 4.39 5.09 18.12", "Rh 6.58 3.56 18.39", "Rh 2.20 2.01 18.54", "Rh 4.39 0.47 18.63", "Rh 0.01 10.63 18.71", "Rh 2.19 9.07 18.85", "Rh 4.38 7.54 19.00", "Rh 6.57 5.98 19.36", "Rh 2.19 4.47 19.64", "Rh 4.39 2.94 19.80", "Rh 0.00 1.41 19.93", "Rh 2.20 11.58 20.01", "Rh 4.39 10.01 20.07", "Rh 0.02 8.45 20.21", "Rh 2.18 6.90 20.59", "Rh 4.37 5.36 20.88", "Rh 0.00 3.85 21.08", "Rh 2.21 2.34 21.24", "Rh 4.39 0.80 21.31", "Rh 6.58 10.94 21.36", "Rh 2.20 9.37 21.44", "Rh 4.43 7.84 21.55", "Rh 6.55 6.24 22.12", "Rh 2.20 4.79 22.41", "Rh 4.40 3.25 22.57", "Rh 0.00 1.70 22.64", "Rh 2.19 0.13 22.66", "Rh 4.38 10.28 22.69", "Rh 6.57 8.72 22.75"]}, "notes_on_the_results": {"doubts": ["Few or none of the search's random starts led straight to this form, so a lower one may well exist.", "With all its atoms free, the cleaved cell's thin grains or its second boundary changed, and r²SCAN's work of separation was 3.02 J/m². So the half of it around that boundary was held, which can leave the work a few per cent high.", "On the final mesh the cleaved cell has a force of 0.5 eV/Å left, counting its held atoms.", "The grains are distorted even in their middles (an atom's neighbours lie up to 0.13 Å from their places), so the two boundaries interact. ", "Its other forms may differ from it only in their grains' thickness.", "In r²SCAN the cleaved cell is spin-polarised."]}, "run_times": ["search for the boundary's low forms, on the learned potential NEP89 (in LAMMPS) and the learned potential PET-MAD, 4 runs: 1,385 to 1,830 s each on 16 vCPUs (AMD EPYC).", "r²SCAN relaxation of the bulk, in our DFT code (1 atoms): 15 s on 16 vCPUs (AMD EPYC).", "r²SCAN relaxation of one form of the boundary, with single points of it and of the perfect crystal, in our DFT code, 3 runs (132 to 146 atoms): 281 to 293 s each on 32 vCPUs (AMD EPYC).", "r²SCAN relaxation of one form of the boundary, with single points of it and of the perfect crystal, in our DFT code (128 atoms): 856 s on 16 vCPUs (AMD EPYC).", "r²SCAN single points of the bicrystal and the perfect crystal, in our DFT code, 3 runs (128 to 138 atoms): 860 to 1,836 s each on 32 vCPUs (AMD EPYC, Intel Xeon).", "search for the weakest cut, on the learned potential PET-MAD, 2 runs (132 atoms): 140 to 239 s each on 16 vCPUs (AMD EPYC, Intel Xeon).", "r²SCAN relaxation and single point of the cleaved cell, in our DFT code, 3 runs (132 atoms): 6,580 to 9,821 s each on 32 vCPUs (AMD EPYC, Intel Xeon).", "PBEsol relaxation of the bulk, in our DFT code (1 atoms): 12 s on 16 vCPUs (AMD EPYC).", "PBEsol single points of the bicrystal and the perfect crystal, in our DFT code (132 atoms): 891 s on 32 vCPUs (Intel Xeon).", "PBEsol single point of the cleaved cell, in our DFT code (132 atoms): 758 s on 32 vCPUs (Intel Xeon).", "RPBE relaxation of the bulk, in our DFT code (1 atoms): 13 s on 16 vCPUs (AMD EPYC).", "RPBE single points of the bicrystal and the perfect crystal, in our DFT code (132 atoms): 1,897 s on 32 vCPUs (Intel Xeon).", "RPBE single point of the cleaved cell, in our DFT code (132 atoms): 1,628 s on 32 vCPUs (AMD EPYC 9755).", "search for the perfect crystal's weakest flat cut, on the learned potential PET-MAD (79 atoms): 65 s on 8 vCPUs (AMD EPYC).", "r²SCAN relaxation and single point of the cleaved cell, in our DFT code (79 atoms): 4,478 s on 16 vCPUs (AMD EPYC)."]}